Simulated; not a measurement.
{"material": "amorphous SiO₂/largely crystalline HfO₂ with an oxide layer of 75% Li and 25% Sc", "family": "dipole layers between amorphous silica and largely crystalline hafnia", "design": {"dopant": "Li", "codopant": "Sc", "share": 25}, "added_cations_1e14_per_cm2": {"Li": 5.44, "Sc": 1.81}, "method": "Learned potentials made this structure. NEP89 quenched the two films, and PET-MAD relaxed them, and then, with every mass set to 25 u, melted the middle of the stack at 5000 K, held it at 3200 K for 4.5 ps, cooled it to 1400 K in 9 ps and then to 100 K, and relaxed it. r²SCAN at 500 eV (PAW, Γ point, dipole correction) then relaxed it for up to 12 steps, towards 0.12 eV/Å. Atoms tagged 0 stayed where the potentials put them, and those tagged 2 moved as one body. The undoped stacks' and crystalline oxides' values were calculated beforehand in the DFT code, with the same PAW files. A threshold shift is the vacuum step of a blank, which is the same stack with a layer of HfO₂, less this stack's.", "check_against_measurements": "This method missed its check: for six elements, differences between mean shifts were 0.32 V off, where 0.25 was allowed and predicting no change gives 0.44. That supports a large change's direction, and not its size. The other quantities are unchecked. No measured shift was compared for Li. Measured with Sc alone, in other stacks: −0.05 V for a whole film of its oxide, with fixed charge taken out (Adachi et al., ECS Transactions 11(4), 157, 2007).", "limits": "There is no silicon channel, gate metal or fixed charge, and the layer was put at the interface by hand. The potentials have no explicit long-range electrostatics. PET-MAD's energies favour large dipoles more than r²SCAN's do, so it probably exaggerates differences between layers. The slab's free faces can set its gap. The melt's height is fixed by an assumed volume for each oxide, which the added thickness mostly repeats.", "note": "This is one small glass. Its step scatters from glass to glass by 0.6 to 1.2 V, depending on the layer, so only the mean of many is a prediction. A state's shares are as the DFT code divides it among the atoms, and another division would give other shares.", "zero_of_the_shifts": "The blank only adds HfO₂ to HfO₂, which should shift nothing, yet its vacuum step lies 0.26 ± 0.05 V from that of the stack with no layer, for an unknown cause. So the zero of these shifts is unsure by about that much, and those from the blank were mostly more negative than the measured ones.", "threshold_shift_of_all_cells_V": {"mean": -0.676, "standard_error": 0.066, "cells": 127, "mean_from_the_stack_with_no_layer": -0.414}, "r2SCAN": {"vacuum_step_hafnia_less_silica_eV": -1.261, "slab_gap_eV": 4.229, "highest_filled_state_shares": {"O": 0.94, "Si": 0.04, "Hf": 0.0, "Li": 0.02, "Sc": 0.0}, "lowest_empty_state_shares": {"O": 0.4, "Si": 0.0, "Hf": 0.6, "Li": 0.0, "Sc": 0.0}, "threshold_shift_V": -0.379, "largest_force_left_eV_per_angstrom": 0.256, "dopants": {"Li": {"effective_coordination_number": 3.14, "oxygen_bond_angstrom": 2.0, "share_of_its_oxygens_on_Si": 0.59, "share_of_its_oxygens_on_Hf": 0.76}, "Sc": {"effective_coordination_number": 5.88, "oxygen_bond_angstrom": 2.137, "share_of_its_oxygens_on_Si": 0.17, "share_of_its_oxygens_on_Hf": 0.92}}, "Si_O_Si_bridges": 43, "oxygens_on_one_Si": 10, "O_O_bonds": 0}, "HSE06_on_that_structure": {"vacuum_step_hafnia_less_silica_eV": -1.384, "slab_gap_eV": 5.283}, "structure_from_the_learned_potentials": {"cell_angstrom": [10.5, 10.5, 27.0], "elements": "O O Si O Si O Si O O O O Si O Si O O Si O O O O O O Si O O O O Si O O O Si Si Si O O Si O O Si O Si O O Si Si O O Si O Si Si O Si Si O O O O O O O O O O O Si O O Si Si O O Hf Hf O O O Hf Hf O O O O Hf Hf O Hf O Hf Hf O O O O O O O Hf Hf O O O O O O O O O Hf Hf O O O Hf Hf O O Hf O Hf O O O O Hf O Hf Hf O Hf Hf O O O O O Hf O Hf O O O Li Li O O Li Li O Li Li Sc Sc O O O", "tags": "00001100111011010101000000110000100001011011001110101111010001100100101011122122111212212221211121221111211112211212122221222111222112221212122111111111111111", "positions_angstrom": [[2.664, 7.051, 7.279], [5.564, 3.476, 7.75], [6.219, 0.589, 6.78], [2.446, 10.055, 8.69], [4.166, 4.139, 11.642], [5.888, 0.915, 10.412], [6.163, 3.412, 6.25], [1.375, 8.033, 5.246], [0.073, 7.122, 12.056], [6.518, 6.729, 9.77], [2.606, 6.796, 12.049], [8.824, 4.387, 7.068], [4.999, 5.592, 11.511], [2.88, 0.017, 13.837], [7.292, 1.156, 7.892], [1.059, 5.438, 10.365], [5.41, 6.345, 5.756], [3.988, 7.148, 9.605], [6.736, 7.254, 5.447], [0.179, 10.097, 10.076], [0.376, 8.959, 7.497], [8.032, 5.595, 7.748], [9.531, 3.603, 8.308], [0.558, 3.048, 8.33], [3.46, 4.846, 8.328], [6.916, 9.828, 6.046], [3.292, 1.543, 13.676], [8.06, 2.459, 10.162], [0.179, 8.973, 5.899], [4.008, 6.889, 5.062], [3.392, 2.081, 8.35], [5.607, 4.732, 5.432], [1.12, 3.953, 10.992], [7.649, 8.38, 6.238], [3.836, 6.4, 8.206], [9.908, 4.815, 5.927], [5.872, 1.86, 5.783], [9.312, 10.286, 10.934], [5.21, 6.528, 7.355], [1.391, 7.913, 9.8], [8.811, 2.681, 11.607], [7.77, 8.082, 7.848], [5.205, 6.995, 10.67], [9.002, 7.001, 9.947], [9.162, 8.438, 5.6], [3.307, 0.58, 7.728], [7.829, 6.813, 8.821], [9.307, 1.106, 11.911], [10.213, 3.579, 11.716], [0.934, 4.253, 5.822], [2.527, 3.997, 11.865], [4.21, 3.451, 8.614], [7.222, 1.152, 9.56], [8.88, 8.967, 11.848], [1.048, 9.261, 8.971], [9.03, 7.342, 11.55], [0.987, 2.714, 5.2], [4.507, 3.439, 10.232], [1.383, 4.032, 7.351], [1.86, 5.415, 5.188], [4.829, 0.07, 7.476], [1.227, 2.9, 9.775], [8.161, 10.346, 9.838], [2.594, 0.757, 6.273], [7.766, 3.491, 6.268], [2.539, 9.471, 12.619], [0.278, 0.039, 5.393], [2.464, 6.873, 5.659], [5.167, 8.259, 11.663], [0.528, 1.597, 7.582], [1.361, 6.888, 11.035], [1.073, 1.298, 6.052], [4.784, 4.8, 16.009], [4.891, 3.751, 13.06], [8.897, 5.118, 17.763], [2.519, 8.614, 21.517], [1.048, 8.617, 20.124], [1.94, 3.931, 14.731], [9.019, 8.625, 19.916], [2.521, 1.612, 21.517], [8.659, 8.564, 17.421], [2.003, 5.373, 17.262], [10.151, 6.898, 18.17], [1.373, 10.365, 21.938], [10.124, 10.296, 18.245], [2.52, 5.11, 21.515], [10.436, 3.363, 20.401], [2.888, 2.934, 16.955], [7.773, 5.115, 21.501], [3.818, 6.863, 21.887], [5.183, 6.864, 20.411], [4.219, 1.584, 17.752], [3.817, 10.363, 21.892], [5.202, 1.566, 16.002], [2.078, 7.179, 14.657], [2.745, 0.183, 17.51], [9.02, 1.614, 19.919], [7.47, 8.456, 15.782], [1.052, 5.113, 20.118], [5.181, 10.364, 20.414], [3.894, 4.956, 17.739], [7.23, 5.164, 15.064], [6.683, 10.484, 13.784], [4.659, 6.799, 18.214], [3.765, 8.618, 19.931], [4.164, 9.648, 14.41], [10.202, 8.594, 16.105], [0.084, 1.674, 16.433], [5.369, 6.764, 13.979], [6.295, 8.615, 20.118], [5.184, 3.363, 20.411], [1.017, 3.582, 16.458], [7.928, 3.333, 17.382], [6.297, 1.612, 20.125], [5.055, 3.365, 18.353], [10.438, 6.864, 20.4], [3.876, 8.746, 17.833], [9.07, 6.867, 21.869], [6.627, 10.362, 21.936], [7.772, 8.616, 21.503], [9.023, 5.116, 19.916], [6.692, 5.146, 13.253], [1.373, 3.364, 21.938], [9.068, 10.367, 21.88], [3.769, 1.611, 19.931], [5.137, 10.326, 18.319], [0.999, 10.217, 16.69], [2.007, 8.34, 17.271], [7.775, 1.613, 21.507], [10.435, 10.367, 20.404], [3.817, 3.36, 21.887], [3.709, 7.844, 13.458], [8.987, 1.658, 17.76], [6.297, 5.115, 20.117], [6.628, 3.368, 21.932], [1.375, 6.862, 21.932], [7.626, 6.675, 17.579], [9.068, 3.366, 21.872], [0.946, 6.885, 16.396], [3.769, 5.11, 19.931], [6.188, 10.158, 15.577], [1.051, 1.615, 20.122], [6.629, 6.866, 21.931], [1.55, 10.319, 14.783], [6.234, 1.32, 12.491], [6.914, 8.914, 12.788], [5.052, 8.494, 16.303], [7.73, 3.412, 12.572], [6.43, 3.672, 16.291], [1.858, 5.471, 13.658], [10.335, 3.465, 18.293], [4.737, 10.008, 10.756], [0.901, 8.741, 13.694], [3.754, 3.102, 14.822], [6.204, 6.782, 15.96], [7.902, 6.561, 12.383], [10.168, 5.172, 16.141], [7.801, 0.157, 17.05]]}, "structure_after_r2SCAN": {"cell_angstrom": [10.5, 10.5, 27.0], "elements": "O O Si O Si O Si O O O O Si O Si O O Si O O O O O O Si O O O O Si O O O Si Si Si O O Si O O Si O Si O O Si Si O O Si O Si Si O Si Si O O O O O O O O O O O Si O O Si Si O O Hf Hf O O O Hf Hf O O O O Hf Hf O Hf O Hf Hf O O O O O O O Hf Hf O O O O O O O O O Hf Hf O O O Hf Hf O O Hf O Hf O O O O Hf O Hf Hf O Hf Hf O O O O O Hf O Hf O O O Li Li O O Li Li O Li Li Sc Sc O O O", "tags": "00001100111011010101000000110000100001011011001110101111010001100100101011122122111212212221211121221111211112211212122221222111222112221212122111111111111111", "positions_angstrom": [[2.664, 7.051, 7.279], [5.564, 3.476, 7.75], [6.219, 0.589, 6.78], [2.446, 10.055, 8.69], [4.249, 4.101, 11.532], [5.904, 0.826, 10.409], [6.163, 3.412, 6.25], [1.375, 8.033, 5.246], [0.166, 7.16, 11.966], [6.577, 6.76, 9.773], [2.714, 6.704, 11.927], [8.824, 4.387, 7.068], [5.08, 5.516, 11.371], [2.746, -0.013, 13.324], [7.292, 1.156, 7.892], [1.038, 5.367, 10.361], [5.41, 6.345, 5.756], [4.037, 7.175, 9.58], [6.736, 7.254, 5.447], [0.21, 9.973, 10.096], [0.376, 8.959, 7.497], [8.032, 5.595, 7.748], [9.531, 3.603, 8.308], [0.558, 3.048, 8.33], [3.46, 4.846, 8.328], [6.916, 9.828, 6.046], [3.0, 1.536, 13.119], [8.081, 2.388, 10.185], [0.179, 8.973, 5.899], [4.008, 6.889, 5.062], [3.392, 2.081, 8.35], [5.607, 4.732, 5.432], [1.153, 3.883, 10.987], [7.649, 8.38, 6.238], [3.836, 6.4, 8.206], [9.908, 4.815, 5.927], [5.872, 1.86, 5.783], [9.331, 10.2, 10.908], [5.21, 6.528, 7.355], [1.45, 7.809, 9.68], [8.865, 2.577, 11.62], [7.77, 8.082, 7.848], [5.246, 6.978, 10.647], [9.065, 6.956, 9.905], [9.162, 8.438, 5.6], [3.307, 0.58, 7.728], [7.862, 6.812, 8.812], [9.368, 1.007, 11.89], [10.262, 3.481, 11.726], [0.934, 4.253, 5.822], [2.619, 3.98, 11.751], [4.21, 3.451, 8.614], [7.232, 1.095, 9.559], [8.841, 8.877, 11.797], [1.083, 9.205, 8.953], [9.087, 7.26, 11.513], [0.987, 2.714, 5.2], [4.598, 3.343, 10.176], [1.383, 4.032, 7.351], [1.86, 5.415, 5.188], [4.829, 0.07, 7.476], [1.236, 2.849, 9.759], [8.193, 10.297, 9.803], [2.594, 0.757, 6.273], [7.766, 3.491, 6.268], [2.644, 9.333, 12.177], [0.278, 0.039, 5.393], [2.464, 6.873, 5.659], [5.241, 8.22, 11.665], [0.528, 1.597, 7.582], [1.448, 6.828, 10.95], [1.073, 1.298, 6.052], [4.501, 4.636, 15.539], [4.99, 3.602, 12.892], [8.485, 4.948, 17.049], [2.219, 8.418, 20.918], [0.749, 8.421, 19.524], [1.742, 3.875, 14.261], [8.72, 8.429, 19.317], [2.221, 1.416, 20.917], [8.397, 8.401, 17.038], [1.66, 5.23, 16.739], [9.829, 6.729, 17.585], [1.074, 10.17, 21.339], [9.842, 10.117, 17.679], [2.22, 4.914, 20.915], [10.137, 3.168, 19.802], [2.548, 2.791, 16.477], [7.474, 4.92, 20.902], [3.518, 6.667, 21.288], [4.883, 6.669, 19.812], [3.836, 1.389, 17.212], [3.517, 10.167, 21.293], [4.917, 1.561, 15.536], [1.946, 7.139, 14.344], [2.416, -0.011, 16.872], [8.72, 1.419, 19.32], [6.959, 8.35, 15.586], [0.752, 4.917, 19.519], [4.881, 10.168, 19.815], [3.516, 4.754, 17.209], [7.206, 5.086, 15.113], [6.688, 10.574, 13.54], [4.406, 6.62, 17.611], [3.466, 8.422, 19.332], [4.105, 9.851, 14.012], [9.835, 8.441, 15.547], [-0.186, 1.497, 15.831], [5.368, 6.518, 13.74], [5.995, 8.42, 19.519], [4.884, 3.168, 19.812], [0.698, 3.444, 15.871], [7.578, 3.118, 16.963], [5.998, 1.417, 19.525], [4.735, 3.171, 17.778], [10.139, 6.669, 19.801], [3.468, 8.552, 17.225], [8.77, 6.672, 21.27], [6.327, 10.166, 21.337], [7.472, 8.42, 20.904], [8.723, 4.921, 19.317], [6.759, 5.048, 13.235], [1.073, 3.169, 21.339], [8.769, 10.171, 21.28], [3.47, 1.415, 19.331], [4.81, 10.09, 17.644], [0.649, 10.045, 16.051], [1.583, 8.196, 16.838], [7.475, 1.418, 20.908], [10.135, 10.171, 19.805], [3.518, 3.164, 21.288], [3.774, 7.827, 13.433], [8.742, 1.52, 17.203], [5.998, 4.92, 19.518], [6.328, 3.172, 21.333], [1.076, 6.666, 21.333], [7.318, 6.58, 17.315], [8.768, 3.17, 21.273], [0.6, 6.737, 15.86], [3.469, 4.915, 19.332], [5.943, 10.125, 15.188], [0.751, 1.42, 19.523], [6.329, 6.67, 21.332], [1.388, 10.164, 14.201], [6.205, 1.532, 12.345], [6.905, 9.163, 12.366], [4.379, 8.106, 15.523], [7.788, 3.278, 12.611], [5.922, 3.256, 16.153], [1.957, 5.485, 13.351], [10.026, 3.313, 17.679], [4.554, 9.985, 10.85], [0.958, 8.545, 13.173], [3.547, 2.991, 14.379], [5.832, 6.612, 15.808], [8.061, 6.36, 12.357], [9.883, 5.02, 15.528], [7.496, 0.09, 16.597]]}, "run_times": ["melt and quench of 2 cells with the learned potential PET-MAD, 64 runs (158 atoms): 2,094 to 6,253 s each on 4 vCPUs (AMD EPYC, Intel Xeon).", "r²SCAN relaxation, 127 runs (158 atoms): 86 to 1,004 s each on 16 vCPUs (AMD EPYC, Intel Xeon).", "HSE06 single point, 4 runs (158 atoms): 359 to 595 s each on 16 vCPUs (AMD EPYC, Intel Xeon)."]}